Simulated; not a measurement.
{"title": "Infrared bands before and after a step. Dissociative adsorption, on bare hexagonal La₂O₃(0001): SiMe₃(NMe₂) dissociates at its bond to NMe₂", "sort": "dissociative adsorption", "process": "Steps of this sort occur in an inhibitor's adsorption for area-selective deposition. These molecules and this surface are one of many combinations that were calculated for comparison, and need not be a working process.", "equation": "SiMe₃(NMe₂) → SiMe₃* + NMe₂*", "notation": "A star marks what is bound to the surface. Me is methyl and NMe₂ is dimethylamido.", "surface": "bare hexagonal La₂O₃(0001)", "molecules": ["SiMe₃(NMe₂), (dimethylamino)trimethylsilane (DMATMS)"], "series": [{"series": "on several surfaces: SiMe₃(NMe₂) dissociates at its bond to NMe₂", "what_changes": "the surface", "here": "bare hexagonal La₂O₃(0001)"}], "method": {"structures": "The slab was cut from the bulk crystal, with 2 layers of five planes, of which the lowest is held. Its back is bare and relaxed. The cell has r²SCAN+rVV10's own lattice constants. A learned potential (or in a few steps a rule) proposed the step's product, and r²SCAN+rVV10 in our DFT code relaxed it and the surface before the step. Lower forms may exist. The periodic cell is 11.79 by 11.79 Å at 120°, with about 10 Å of vacuum along z. For this record each method relaxed all but the 45 held atoms again, in that same cell, by our quasi-Newton optimiser on VASP's forces, to 0.015 eV/Å unless a doubt says otherwise.", "dft": "Plane-wave PAW DFT in VASP 6.6.1, with a cutoff of 520 eV, the Γ point alone, Gaussian smearing of 0.01 eV, a dipole correction, and no spin unless a note says so. A value is r²SCAN+rVV10's unless it names another method.", "vibrations": "Each method's force constants are from central differences of its forces, at ±0.03 Å, or ±0.015 Å for an H on C, N, O, F or another H. Only the atoms whose positions are listed move: the added and the reacting groups, some other groups whose bond to H the step stretches, shortens or turns, and some of the atoms that hold them. The others are held in place, and atoms that a translation of the slab relates share their constants.", "bands": "A band gathers nearby modes with one assignment, and gives their summed intensity and their mean wavenumber, weighted by the intensities of r²SCAN+rVV10's modes. Another method's modes, and those with every moving H replaced by D, are matched by overlap, and left out where that is poor. Modes under 300 cm⁻¹ aren't given, nor the slab's own, nor most that are dark because like groups move out of phase. A band's coupling is the kinetic energy that the held neighbours would have as free masses, as a share of its own. It's stated from 4%, where the band is less sure, and the band is left out from 8%, or from 30% for a ligand's own motion. Some that are given still lie among the slab's own phonons, and would mix with them.", "assignments": "Our code makes the assignments, by each bond's share of the potential energy and the bends' kinetic energies. Shares are rough for bends, and for bonds in a ring or a bridge, so a name with a share under half is unsure too. “On” lists a group's bonded neighbours, and a dash says nothing of a bond's order. Symmetric and antisymmetric compare a bridge's bonds to like atoms, and otherwise the like bonds of the atom that is named first. A skeletal bend changes the directions of the named atom's bonds to heavy atoms. Its share is scaled down above 1100 cm⁻¹, where such motion is mostly recoil. A force constant is the Cartesian one between the bond's two atoms, along the bond, and not a valence one.", "intensities": "An intensity is the usual double-harmonic one, per mole of cells, for only the named directions of the field. The normal one is from the slope of the whole cell's dipole, so it includes the slab's screening, and is that for a field in the vacuum. The in-plane one sums both directions, from PBEsol's Born charges by perturbation theory, with no dipole correction. These are rough on so few k-points, and what their sum misses zero by is taken off the slab's own heavy atoms. ", "anharmonicity": "“With anharmonicity” is an estimate for stretches of H, which takes each bond as a Morse oscillator whose exponent is from DFT's forces at ±0.06 Å, with one exponent for all of a carbon's H. It's rough for hydrogen-bonded groups."}, "known_errors": ["Against 27 measured bands of groups on oxides and nitrides, mostly as powders or films, r²SCAN+rVV10's wavenumbers (with anharmonicity for stretches of H, and otherwise harmonic) are a median 1.5% off, or 27 cm⁻¹, with 11 too high. 25 are within 6%, and the worst is 9% off. Of 24 differences of 20 cm⁻¹ or more between like bands, 19 have the right sign, and their median error is 60%. 2 more measured bands couldn't be matched with a calculated one. 1 hadn't finished, and couldn't turn the verdict. That missed our marks, which were a median of 2.5%, nine in ten within 6%, four signs in five, and differences to 50%.", "Intensities weren't checked on surfaces. In 21 measured bands of 8 small gases, r²SCAN+rVV10's are a median 18% off, and lie between 0.7 and 1.6 times the measured ones, which are themselves unsure by 10 to 20%.", "On 10 structures, letting one more shell of atoms move moved the bands above 1200 cm⁻¹ by a median of under 0.1% (at most 0.9%), and moved or split the lower ones by a median 0.7% (at most 7.4%). The former's intensities of over 10 km/mol changed by a median of under 1% (at most 87%).", "On 10 structures, a cutoff of 800 eV with finer grids (or on a metal a finer k-mesh and semicore shells) moved the bands above 1200 cm⁻¹ by a median 0.4% (at most 0.9%), and moved or split the lower ones by a median 0.2% (at most 2.1%). The former's intensities of over 10 km/mol changed by a median 3% (at most 25%).", "Wavenumbers are unscaled, and are for this one structure at rest, with its periodic images moving in phase. Overtones, Fermi resonances, line widths, temperature, other conformers and sites, and coupling to groups that are held are all left out."], "after_the_step": {"moving_atoms": "La₄SiC₅H₁₅NO", "modes_given": "49 of 81", "bands": [{"assignment": "antisymmetric C–H stretch of CH₃ on Si", "at": "C100", "modes": 1, "harmonic_per_cm": {"r²SCAN+rVV10": 3123, "rev-vdW-DF2": 3038, "PBEsol": 3043}, "with_anharmonicity_per_cm": 2999, "harmonic_with_D_per_cm": 2306, "normal_intensity_km_per_mol": {"r²SCAN+rVV10": 0.0, "rev-vdW-DF2": 0.0, "PBEsol": 0.0}, "in_plane_intensity_km_per_mol": {"PBEsol": 1.7}, "bond_Å": {"r²SCAN+rVV10": 1.092, "rev-vdW-DF2": 1.1, "PBEsol": 1.103}, "force_constant_eV_per_Å2": 30.5}, {"assignment": "antisymmetric C–H stretch of CH₃ on Si", "at": "C92 C96 C100", "modes": 5, "harmonic_per_cm": {"r²SCAN+rVV10": 3069, "rev-vdW-DF2": 2983, "PBEsol": 2997}, "range_per_cm": [3052, 3082], "by_field_per_cm": {"normal": 3079, "in_plane": 3063}, "with_anharmonicity_per_cm": 2941, "harmonic_with_D_per_cm": 2269, "normal_intensity_km_per_mol": {"r²SCAN+rVV10": 13, "rev-vdW-DF2": 12, "PBEsol": 5.9}, "in_plane_intensity_km_per_mol": {"PBEsol": 15}, "bond_Å": {"r²SCAN+rVV10": 1.096, "rev-vdW-DF2": 1.105, "PBEsol": 1.107}, "force_constant_eV_per_Å2": 29.6}, {"assignment": "antisymmetric C–H stretch of CH₃ on N", "at": "C104", "modes": 1, "harmonic_per_cm": {"r²SCAN+rVV10": 3020, "rev-vdW-DF2": 2938, "PBEsol": 2935}, "with_anharmonicity_per_cm": 2887, "harmonic_with_D_per_cm": 2232, "normal_intensity_km_per_mol": {"r²SCAN+rVV10": 9.8, "rev-vdW-DF2": 7.6, "PBEsol": 6.6}, "in_plane_intensity_km_per_mol": {"PBEsol": 54}, "bond_Å": {"r²SCAN+rVV10": 1.097, "rev-vdW-DF2": 1.106, "PBEsol": 1.109}, "force_constant_eV_per_Å2": 28.1}, {"assignment": "C–H stretch of CH₃ on N", "at": "C106", "modes": 1, "harmonic_per_cm": {"r²SCAN+rVV10": 2992, "rev-vdW-DF2": 2904, "PBEsol": 2913}, "with_anharmonicity_per_cm": 2844, "harmonic_with_D_per_cm": 2206, "normal_intensity_km_per_mol": {"r²SCAN+rVV10": 26, "rev-vdW-DF2": 25, "PBEsol": 19}, "in_plane_intensity_km_per_mol": {"PBEsol": 2.5}, "bond_Å": {"r²SCAN+rVV10": 1.1, "rev-vdW-DF2": 1.109, "PBEsol": 1.111}, "force_constant_eV_per_Å2": 27.9}, {"assignment": "symmetric C–H stretch of CH₃ on Si", "at": "C92 C96 C100", "modes": 3, "harmonic_per_cm": {"r²SCAN+rVV10": 2981, "rev-vdW-DF2": 2903, "PBEsol": 2898}, "range_per_cm": [2977, 3008], "with_anharmonicity_per_cm": 2852, "harmonic_with_D_per_cm": 2144, "normal_intensity_km_per_mol": {"r²SCAN+rVV10": 3.2, "rev-vdW-DF2": 3.5, "PBEsol": 6.8}, "in_plane_intensity_km_per_mol": {"PBEsol": 19}, "bond_Å": {"r²SCAN+rVV10": 1.097, "rev-vdW-DF2": 1.105, "PBEsol": 1.107}, "force_constant_eV_per_Å2": 29.5}, {"assignment": "antisymmetric C–H stretch of CH₃ on N", "at": "C104", "modes": 1, "harmonic_per_cm": {"r²SCAN+rVV10": 2953, "rev-vdW-DF2": 2868, "PBEsol": 2880}, "with_anharmonicity_per_cm": 2819, "harmonic_with_D_per_cm": 2183, "normal_intensity_km_per_mol": {"r²SCAN+rVV10": 25, "rev-vdW-DF2": 27, "PBEsol": 17}, "in_plane_intensity_km_per_mol": {"PBEsol": 73}, "bond_Å": {"r²SCAN+rVV10": 1.102, "rev-vdW-DF2": 1.111, "PBEsol": 1.114}, "force_constant_eV_per_Å2": 26.9}, {"assignment": "symmetric C–H stretch of CH₃ on N", "at": "C104", "modes": 1, "harmonic_per_cm": {"r²SCAN+rVV10": 2907, "rev-vdW-DF2": 2825, "PBEsol": 2839}, "with_anharmonicity_per_cm": 2773, "harmonic_with_D_per_cm": 2093, "normal_intensity_km_per_mol": {"r²SCAN+rVV10": 24, "rev-vdW-DF2": 19, "PBEsol": 30}, "in_plane_intensity_km_per_mol": {"PBEsol": 52}, "bond_Å": {"r²SCAN+rVV10": 1.104, "rev-vdW-DF2": 1.113, "PBEsol": 1.114}, "force_constant_eV_per_Å2": 26.5}, {"assignment": "C–H stretch of CH₃ on N", "at": "C106", "modes": 1, "harmonic_per_cm": {"r²SCAN+rVV10": 2855, "rev-vdW-DF2": 2779, "PBEsol": 2810}, "with_anharmonicity_per_cm": 2708, "harmonic_with_D_per_cm": 2086, "normal_intensity_km_per_mol": {"r²SCAN+rVV10": 0.7, "rev-vdW-DF2": 0.7, "PBEsol": 0.1}, "in_plane_intensity_km_per_mol": {"PBEsol": 290}, "bond_Å": {"r²SCAN+rVV10": 1.109, "rev-vdW-DF2": 1.118, "PBEsol": 1.117}, "force_constant_eV_per_Å2": 25.0}, {"assignment": "C–H stretch of CH₃ on N", "at": "C106", "modes": 1, "harmonic_per_cm": {"r²SCAN+rVV10": 2705, "rev-vdW-DF2": 2626, "PBEsol": 2627}, "with_anharmonicity_per_cm": 2558, "harmonic_with_D_per_cm": 1968, "normal_intensity_km_per_mol": {"r²SCAN+rVV10": 8.1, "rev-vdW-DF2": 6.9, "PBEsol": 4.8}, "in_plane_intensity_km_per_mol": {"PBEsol": 290}, "bond_Å": {"r²SCAN+rVV10": 1.124, "rev-vdW-DF2": 1.133, "PBEsol": 1.136}, "force_constant_eV_per_Å2": 21.5}, {"assignment": "antisymmetric deformation of CH₃ on N", "at": "C104 C106", "share_percent": 77, "mixed_with": "umbrella of CH₃ on N (15%)", "modes": 4, "harmonic_per_cm": {"r²SCAN+rVV10": 1481, "rev-vdW-DF2": 1439, "PBEsol": 1419}, "range_per_cm": [1455, 1501], "harmonic_with_D_per_cm": 1066, "normal_intensity_km_per_mol": {"r²SCAN+rVV10": 0.9, "rev-vdW-DF2": 0.9, "PBEsol": 2.9}, "in_plane_intensity_km_per_mol": {"PBEsol": 15}}, {"assignment": "antisymmetric deformation of CH₃ on Si", "at": "C92 C96 C100", "modes": 6, "harmonic_per_cm": {"r²SCAN+rVV10": 1450, "rev-vdW-DF2": 1410, "PBEsol": 1386}, "range_per_cm": [1429, 1475], "by_field_per_cm": {"normal": 1469, "in_plane": 1441}, "harmonic_with_D_per_cm": 1047, "normal_intensity_km_per_mol": {"r²SCAN+rVV10": 12, "rev-vdW-DF2": 11, "PBEsol": 13}, "in_plane_intensity_km_per_mol": {"PBEsol": 29}}, {"assignment": "umbrella of CH₃ on N", "at": "C104 C106", "share_percent": 71, "mixed_with": "antisymmetric deformation of CH₃ on N (26%)", "modes": 2, "harmonic_per_cm": {"r²SCAN+rVV10": 1419, "rev-vdW-DF2": 1383, "PBEsol": 1356}, "range_per_cm": [1417, 1442], "normal_intensity_km_per_mol": {"r²SCAN+rVV10": 0.6, "rev-vdW-DF2": 0.6, "PBEsol": 0.3}, "in_plane_intensity_km_per_mol": {"PBEsol": 13}}, {"assignment": "umbrella of CH₃ on Si", "at": "C92 C96 C100", "modes": 3, "harmonic_per_cm": {"r²SCAN+rVV10": 1270, "rev-vdW-DF2": 1243, "PBEsol": 1216}, "range_per_cm": [1267, 1279], "by_field_per_cm": {"normal": 1277, "in_plane": 1269}, "harmonic_with_D_per_cm": 1006, "normal_intensity_km_per_mol": {"r²SCAN+rVV10": 13, "rev-vdW-DF2": 12, "PBEsol": 14}, "in_plane_intensity_km_per_mol": {"PBEsol": 74}}, {"assignment": "rock of CH₃ on N", "at": "C104 C106", "share_percent": 67, "modes": 1, "harmonic_per_cm": {"r²SCAN+rVV10": 1191, "rev-vdW-DF2": 1157, "PBEsol": 1138}, "normal_intensity_km_per_mol": {"r²SCAN+rVV10": 7.7, "rev-vdW-DF2": 7.7, "PBEsol": 2.6}, "in_plane_intensity_km_per_mol": {"PBEsol": 17}}, {"assignment": "antisymmetric N–C stretch of CH₃ on N", "at": "C104 C106", "share_percent": 52, "mixed_with": "rock of CH₃ on N (27%)", "modes": 1, "harmonic_per_cm": {"r²SCAN+rVV10": 1157, "rev-vdW-DF2": 1131, "PBEsol": 1165}, "normal_intensity_km_per_mol": {"r²SCAN+rVV10": 0.7, "rev-vdW-DF2": 0.7, "PBEsol": 4.8}, "in_plane_intensity_km_per_mol": {"PBEsol": 120}, "bond_Å": {"r²SCAN+rVV10": 1.451, "rev-vdW-DF2": 1.456, "PBEsol": 1.447}, "force_constant_eV_per_Å2": 18.7}, {"assignment": "rock of CH₃ on N", "at": "C104 C106", "modes": 2, "harmonic_per_cm": {"r²SCAN+rVV10": 1134, "rev-vdW-DF2": 1104, "PBEsol": 1093}, "range_per_cm": [1121, 1135], "harmonic_with_D_per_cm": 897, "normal_intensity_km_per_mol": {"r²SCAN+rVV10": 4.8, "rev-vdW-DF2": 4.3, "PBEsol": 3.2}, "in_plane_intensity_km_per_mol": {"PBEsol": 16}}, {"assignment": "rock of CH₃ on N", "at": "C104 C106", "share_percent": 65, "mixed_with": "antisymmetric N–C stretch of CH₃ on N (26%)", "modes": 1, "harmonic_per_cm": {"r²SCAN+rVV10": 1054, "rev-vdW-DF2": 1027, "PBEsol": 1022}, "harmonic_with_D_per_cm": 821, "normal_intensity_km_per_mol": {"r²SCAN+rVV10": 0.1, "rev-vdW-DF2": 0.0, "PBEsol": 0.3}, "in_plane_intensity_km_per_mol": {"PBEsol": 13}}, {"assignment": "symmetric N–C stretch of CH₃ on N", "at": "C104 C106", "share_percent": 74, "modes": 1, "harmonic_per_cm": {"r²SCAN+rVV10": 908, "rev-vdW-DF2": 886, "PBEsol": 910}, "normal_intensity_km_per_mol": {"r²SCAN+rVV10": 70, "rev-vdW-DF2": 35, "PBEsol": 23}, "in_plane_intensity_km_per_mol": {"PBEsol": 35}, "bond_Å": {"r²SCAN+rVV10": 1.451, "rev-vdW-DF2": 1.455, "PBEsol": 1.446}, "force_constant_eV_per_Å2": 18.6}, {"assignment": "Si–O stretch of O on three La and Si", "at": "O90", "share_percent": 43, "mixed_with": "symmetric N–C stretch of CH₃ on N (19%)", "modes": 1, "harmonic_per_cm": {"r²SCAN+rVV10": 896, "rev-vdW-DF2": 865, "PBEsol": 871}, "harmonic_with_D_per_cm": 871, "normal_intensity_km_per_mol": {"r²SCAN+rVV10": 74, "rev-vdW-DF2": 91, "PBEsol": 110}, "in_plane_intensity_km_per_mol": {"PBEsol": 10}, "bond_Å": {"r²SCAN+rVV10": 1.652, "rev-vdW-DF2": 1.672, "PBEsol": 1.664}, "force_constant_eV_per_Å2": 22.8}, {"assignment": "rock of CH₃ on Si", "at": "C92 C96 C100", "share_percent": 76, "modes": 2, "harmonic_per_cm": {"r²SCAN+rVV10": 850, "rev-vdW-DF2": 834, "PBEsol": 824}, "range_per_cm": [847, 852], "harmonic_with_D_per_cm": 734, "normal_intensity_km_per_mol": {"r²SCAN+rVV10": 0.5, "rev-vdW-DF2": 0.7, "PBEsol": 0.7}, "in_plane_intensity_km_per_mol": {"PBEsol": 350}}, {"assignment": "rock of CH₃ on Si", "at": "C92 C96 C100", "share_percent": 56, "mixed_with": "antisymmetric Si–C stretch of CH₃ on Si (30%)", "modes": 2, "harmonic_per_cm": {"r²SCAN+rVV10": 751, "rev-vdW-DF2": 736, "PBEsol": 729}, "harmonic_with_D_per_cm": 619, "normal_intensity_km_per_mol": {"r²SCAN+rVV10": 0.6, "rev-vdW-DF2": 0.5, "PBEsol": 0.8}, "in_plane_intensity_km_per_mol": {"PBEsol": 170}}, {"assignment": "antisymmetric Si–C stretch of CH₃ on Si", "at": "C92 C96 C100", "share_percent": 52, "mixed_with": "rock of CH₃ on Si (44%)", "modes": 2, "harmonic_per_cm": {"r²SCAN+rVV10": 678, "rev-vdW-DF2": 662, "PBEsol": 656}, "range_per_cm": [674, 682], "harmonic_with_D_per_cm": 550, "normal_intensity_km_per_mol": {"r²SCAN+rVV10": 0.1, "rev-vdW-DF2": 0.1, "PBEsol": 0.2}, "in_plane_intensity_km_per_mol": {"PBEsol": 2.1}, "bond_Å": {"r²SCAN+rVV10": 1.87, "rev-vdW-DF2": 1.881, "PBEsol": 1.876}, "force_constant_eV_per_Å2": 14.4}, {"assignment": "symmetric Si–C stretch of CH₃ on Si", "at": "C92 C96 C100", "modes": 1, "harmonic_per_cm": {"r²SCAN+rVV10": 613, "rev-vdW-DF2": 595, "PBEsol": 601}, "harmonic_with_D_per_cm": 547, "normal_intensity_km_per_mol": {"r²SCAN+rVV10": 0.2, "rev-vdW-DF2": 0.2, "PBEsol": 0.1}, "in_plane_intensity_km_per_mol": {"PBEsol": 0.0}, "bond_Å": {"r²SCAN+rVV10": 1.872, "rev-vdW-DF2": 1.882, "PBEsol": 1.877}, "force_constant_eV_per_Å2": 14.2}, {"assignment": "antisymmetric La–O stretch of O on three La and Si", "at": "O90", "share_percent": 61, "coupling_percent": 5, "modes": 2, "harmonic_per_cm": {"r²SCAN+rVV10": 348, "rev-vdW-DF2": 336, "PBEsol": 333}, "range_per_cm": [344, 351], "harmonic_with_D_per_cm": 322, "normal_intensity_km_per_mol": {"r²SCAN+rVV10": 0.8, "rev-vdW-DF2": 0.7, "PBEsol": 0.6}, "in_plane_intensity_km_per_mol": {"PBEsol": 250}, "bond_Å": {"r²SCAN+rVV10": 2.635, "rev-vdW-DF2": 2.639, "PBEsol": 2.633}, "force_constant_eV_per_Å2": 0.4}, {"assignment": "torsion of CH₃ on N", "at": "C106", "share_percent": 39, "mixed_with": "skeletal bend at N on two C and two La (15%)", "coupling_percent": 4, "modes": 1, "harmonic_per_cm": {"r²SCAN+rVV10": 303, "rev-vdW-DF2": 292, "PBEsol": 284}, "harmonic_with_D_per_cm": 263, "normal_intensity_km_per_mol": {"r²SCAN+rVV10": 0.9, "rev-vdW-DF2": 0.7, "PBEsol": 0.1}, "in_plane_intensity_km_per_mol": {"PBEsol": 110}}], "agreement": "rev-vdW-DF2's wavenumbers lie a mean 2.7% below r²SCAN+rVV10's, and it agrees on the order of 61 of 61 pairs of bands 20 to 200 cm⁻¹ apart. PBEsol's wavenumbers lie a mean 3.0% below r²SCAN+rVV10's, and it agrees on the order of 60 of 61 pairs of bands 20 to 200 cm⁻¹ apart.", "positions_Å": "La75 -1.93 7.88 14.49; La78 1.81 7.81 14.53; La79 3.90 11.41 14.44; La81 5.99 7.88 14.41; O90 3.89 9.02 15.55; Si91 4.14 9.07 17.18; C92 5.80 8.30 17.60; H93 5.82 7.23 17.34; H94 6.66 8.78 17.13; H95 5.95 8.36 18.68; C96 4.12 10.87 17.73; H97 4.23 10.94 18.81; H98 3.18 11.36 17.47; H99 4.94 11.45 17.29; C100 2.84 8.11 18.10; H101 1.86 8.60 18.09; H102 3.13 8.00 19.15; H103 2.71 7.10 17.69; C104 -0.31 6.74 17.34; N105 -0.04 7.76 16.33; C106 -0.35 9.08 16.85; H107 0.17 5.79 17.05; H108 -1.38 6.53 17.51; H109 0.13 7.00 18.32; H110 0.43 9.82 16.59; H111 -0.43 9.10 17.94; H112 -1.31 9.53 16.49"}, "difference_spectrum": {"about": "r²SCAN+rVV10's harmonic spectrum of the moving groups alone, after the step less before, for a field along the normal, with Gaussian lines 20 cm⁻¹ wide at half height. These are its largest peaks above 970 cm⁻¹ that come from the bands given, each as the km/mol of one line of the same height. A band that only shifts makes a loss beside a gain, though one of the two can be too low or too weak to be listed. Gases aren't included. Nor are any groups that were held, whose intensities can change by as much or more, as an adsorbate screens or turns them.", "peaks": [{"per_cm": 3082, "gain": 11, "mostly": "antisymmetric C–H stretch of CH₃ on Si"}, {"per_cm": 3056, "gain": 1.5, "mostly": "antisymmetric C–H stretch of CH₃ on Si"}, {"per_cm": 3020, "gain": 10, "mostly": "antisymmetric C–H stretch of CH₃ on N"}, {"per_cm": 2991, "gain": 26, "mostly": "C–H stretch of CH₃ on N"}, {"per_cm": 2953, "gain": 25, "mostly": "antisymmetric C–H stretch of CH₃ on N"}, {"per_cm": 2907, "gain": 24, "mostly": "symmetric C–H stretch of CH₃ on N"}, {"per_cm": 2705, "gain": 8.1, "mostly": "C–H stretch of CH₃ on N"}, {"per_cm": 1475, "gain": 10, "mostly": "antisymmetric deformation of CH₃ on Si"}, {"per_cm": 1430, "gain": 1.5, "mostly": "antisymmetric deformation of CH₃ on Si"}, {"per_cm": 1278, "gain": 12, "mostly": "umbrella of CH₃ on Si"}, {"per_cm": 1191, "gain": 7.7, "mostly": "rock of CH₃ on N"}, {"per_cm": 1135, "gain": 4.7, "mostly": "rock of CH₃ on N"}]}, "notes": ["No bands were calculated before the step, where the reacting site has only bare atoms."], "run_times": ["r²SCAN+rVV10 relaxation in VASP, after a rough warm-up in PBEsol (112 atoms): 2,467 s on 32 vCPUs (AMD EPYC).", "r²SCAN+rVV10 force constants and dipole derivatives by finite differences in VASP, after a rough warm-up in PBEsol, 8 runs (112 atoms): 2,923 to 14,702 s each on 32 vCPUs (AMD EPYC).", "rev-vdW-DF2 relaxation in VASP, after a rough warm-up in PBEsol (112 atoms): 2,497 s on 16 vCPUs (Intel Xeon).", "rev-vdW-DF2 force constants and dipole derivatives by finite differences in VASP, after a rough warm-up in PBEsol, 4 runs (112 atoms): 8,155 to 16,235 s each on 16 vCPUs (AMD EPYC, Intel Xeon).", "PBEsol relaxation in VASP, after a rough warm-up in PBEsol (112 atoms): 1,558 s on 16 vCPUs (AMD EPYC).", "PBEsol force constants and dipole derivatives by finite differences in VASP, after a rough warm-up in PBEsol, 4 runs (112 atoms): 6,828 to 7,791 s each on 16 vCPUs (AMD EPYC).", "PBEsol Born charges by perturbation theory in VASP, after a rough warm-up in PBEsol (112 atoms): 5,536 s on 16 vCPUs (Intel Xeon)."]}